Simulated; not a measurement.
{"formula": "BaLaCuTeSe2", "space_group": "Cmcm", "property": "shifts of the vibrations at Γ with pressure", "method": {"name": "harmonic modes at Γ, from force constants by displacements in r²SCAN+rVV10, in cells with 2% less and more volume, with the shape and atoms relaxed", "program": "The DFT code, with our own scripts for the modes and their slopes", "known_error": "In our tests on 14 insulators without moments, half of 62 measured slopes, all under 10 cm⁻¹ per GPa, were met within 0.4, and nine in ten within 1.1."}, "notes": ["A Grüneisen parameter is −d ln ν/d ln V, and a slope is that times the frequency over the bulk modulus, both at zero pressure and 0 K.", "Under 50 cm⁻¹ neither a Grüneisen parameter nor a slope counts as a value, since a small error in the forces can change them much.", "In our tests, two codes' Grüneisen parameters differed by up to 0.15 for lines above 170 cm⁻¹, and mostly by up to 0.4 for those from 90 to 150, and none under 90 was compared. For a line near 90 cm⁻¹ that pressure softens fast, they were −5.9 and −4.4.", "Polar modes are taken at their transverse frequencies.", "Wavevectors q are in the reciprocal axes of the conventional cell. After ≡ comes the shortest equivalent one.", "The values leave out spin–orbit coupling.", "The remaining notes are on the crystal's structure and ground state.", "r²SCAN+rVV10 puts Cu's and Ag's filled d levels too high, so such a compound's gap is typically 0.6 to 1.1 eV too narrow, and can close."], "caution": "Some of these results are doubtful; see the notes after them.", "structure": {"cell": {"a": 4.337, "b": 14.332, "c": 11.715}, "sites": [["Ba", "4c", 0, 0.2323, 0.25], ["La", "4a", 0, 0, 0], ["Cu", "4c", 0, 0.5278, 0.25], ["Te", "4c", 0, 0.9188, 0.25], ["Se", "8f", 0, 0.3701, 0.5797]], "relaxed_in": "r²SCAN+rVV10", "starting_structure": "a calculated one from the Open Quantum Materials Database"}, "values": {"highest_mode_slope_cm-1_per_GPa": 3.0, "highest_mode_gruneisen_parameter": 0.6, "least_gruneisen_parameter_of_modes_from_50_cm-1": 0.5, "modes": [{"frequency_cm-1": 28, "symmetry": "B1u", "allowed_in": "infrared", "gruneisen_parameter": null, "slope_cm-1_per_GPa": null, "kinetic_energy_and_motion": "La 34%, Ba 29%, Se 19%"}, {"frequency_cm-1": 46, "symmetry": "B1g", "allowed_in": "Raman", "gruneisen_parameter": null, "slope_cm-1_per_GPa": null, "kinetic_energy_and_motion": "Te 40%, Cu 28%, Ba 27%"}, {"frequency_cm-1": 50, "symmetry": "B3g", "allowed_in": "Raman", "gruneisen_parameter": null, "slope_cm-1_per_GPa": null, "kinetic_energy_and_motion": "Ba 55%, Se 32%"}, {"frequency_cm-1": 53, "symmetry": "Ag", "allowed_in": "Raman", "gruneisen_parameter": 1.3, "slope_cm-1_per_GPa": 1.9, "kinetic_energy_and_motion": "Te 30%, Ba 28%, Cu 25%"}, {"frequency_cm-1": 54, "symmetry": "Au", "allowed_in": "neither Raman nor infrared", "gruneisen_parameter": 0.8, "slope_cm-1_per_GPa": 1.2, "kinetic_energy_and_motion": "La 68%, Se 32%"}, {"frequency_cm-1": 64, "symmetry": "B3u", "allowed_in": "infrared", "gruneisen_parameter": 0.8, "slope_cm-1_per_GPa": 1.4, "kinetic_energy_and_motion": "La 35%, Cu 32%, Te 24%"}, {"frequency_cm-1": 72, "symmetry": "B1u", "allowed_in": "infrared", "gruneisen_parameter": 0.7, "slope_cm-1_per_GPa": 1.4, "kinetic_energy_and_motion": "Cu 36%, Se 33%, La 18%"}, {"frequency_cm-1": 80, "symmetry": "B2u", "allowed_in": "infrared", "gruneisen_parameter": 1.3, "slope_cm-1_per_GPa": 2.8, "kinetic_energy_and_motion": "Se 27%, Cu 26%, La 17%"}, {"frequency_cm-1": 80, "symmetry": "B3g", "allowed_in": "Raman", "gruneisen_parameter": 0.8, "slope_cm-1_per_GPa": 1.8, "kinetic_energy_and_motion": "Cu 43%, Ba 33%, Se 23%"}, {"frequency_cm-1": 84, "symmetry": "B1g", "allowed_in": "Raman", "gruneisen_parameter": 2.2, "slope_cm-1_per_GPa": 5.0, "kinetic_energy_and_motion": "Ba 61%, Cu 26%"}, {"frequency_cm-1": 88, "symmetry": "B3u", "allowed_in": "infrared", "gruneisen_parameter": 2.2, "slope_cm-1_per_GPa": 5.2, "kinetic_energy_and_motion": "Ba 69%, La 15%"}, {"frequency_cm-1": 92, "symmetry": "Ag", "allowed_in": "Raman", "gruneisen_parameter": 1.7, "slope_cm-1_per_GPa": 4.2, "kinetic_energy_and_motion": "Ba 63%, Se 18%, Cu 16%"}, {"frequency_cm-1": 97, "symmetry": "B1u", "allowed_in": "infrared", "gruneisen_parameter": 1.0, "slope_cm-1_per_GPa": 2.6, "kinetic_energy_and_motion": "Ba 45%, La 28%, Se 25%"}, {"frequency_cm-1": 102, "symmetry": "B2u", "allowed_in": "infrared", "gruneisen_parameter": 0.9, "slope_cm-1_per_GPa": 2.5, "kinetic_energy_and_motion": "Ba 52%, La 23%, Se 21%"}, {"frequency_cm-1": 115, "symmetry": "B2u", "allowed_in": "infrared", "gruneisen_parameter": 1.4, "slope_cm-1_per_GPa": 4.5, "kinetic_energy_and_motion": "La 42%, Cu 27%, Te 23%"}, {"frequency_cm-1": 126, "symmetry": "B1g", "allowed_in": "Raman", "gruneisen_parameter": 1.9, "slope_cm-1_per_GPa": 6.4, "kinetic_energy_and_motion": "Te 50%, Cu 47%"}, {"frequency_cm-1": 126, "symmetry": "B3u", "allowed_in": "infrared", "gruneisen_parameter": 1.8, "slope_cm-1_per_GPa": 6.2, "kinetic_energy_and_motion": "Te 52%, Cu 45%"}, {"frequency_cm-1": 129, "symmetry": "B3g", "allowed_in": "Raman", "gruneisen_parameter": 1.9, "slope_cm-1_per_GPa": 6.5, "kinetic_energy_and_motion": "Te 81%, Se 17%"}, {"frequency_cm-1": 130, "symmetry": "B2g", "allowed_in": "Raman", "gruneisen_parameter": 1.0, "slope_cm-1_per_GPa": 3.6, "kinetic_energy_and_motion": "Se 100%"}, {"frequency_cm-1": 132, "symmetry": "Ag", "allowed_in": "Raman", "gruneisen_parameter": 1.4, "slope_cm-1_per_GPa": 4.8, "kinetic_energy_and_motion": "Te 66%, Cu 20%"}, {"frequency_cm-1": 133, "symmetry": "Au", "allowed_in": "neither Raman nor infrared", "gruneisen_parameter": 1.0, "slope_cm-1_per_GPa": 3.8, "kinetic_energy_and_motion": "Se 68%, La 32%"}, {"frequency_cm-1": 135, "symmetry": "B1g", "allowed_in": "Raman", "gruneisen_parameter": 1.1, "slope_cm-1_per_GPa": 4.0, "kinetic_energy_and_motion": "Se 90%"}, {"frequency_cm-1": 137, "symmetry": "B3u", "allowed_in": "infrared", "gruneisen_parameter": 1.1, "slope_cm-1_per_GPa": 4.1, "kinetic_energy_and_motion": "Se 65%, La 28%"}, {"frequency_cm-1": 140, "symmetry": "B2u", "allowed_in": "infrared", "gruneisen_parameter": 1.4, "slope_cm-1_per_GPa": 5.5, "kinetic_energy_and_motion": "Te 37%, Se 30%, La 26%"}, {"frequency_cm-1": 143, "symmetry": "B1u", "allowed_in": "infrared", "gruneisen_parameter": 0.8, "slope_cm-1_per_GPa": 3.1, "kinetic_energy_and_motion": "Se 49%, La 29%, Cu 20%"}, {"frequency_cm-1": 153, "symmetry": "B1u", "allowed_in": "infrared", "gruneisen_parameter": 2.5, "slope_cm-1_per_GPa": 10.6, "kinetic_energy_and_motion": "Te 51%, La 46%"}, {"frequency_cm-1": 156, "symmetry": "B3g", "allowed_in": "Raman", "gruneisen_parameter": 0.8, "slope_cm-1_per_GPa": 3.6, "kinetic_energy_and_motion": "Se 76%, Te 17%"}, {"frequency_cm-1": 158, "symmetry": "Ag", "allowed_in": "Raman", "gruneisen_parameter": 0.5, "slope_cm-1_per_GPa": 2.1, "kinetic_energy_and_motion": "Se 61%, Cu 37%; stretches Cu–Se"}, {"frequency_cm-1": 159, "symmetry": "Ag", "allowed_in": "Raman", "gruneisen_parameter": 0.6, "slope_cm-1_per_GPa": 2.4, "kinetic_energy_and_motion": "Se 96%"}, {"frequency_cm-1": 162, "symmetry": "B3g", "allowed_in": "Raman", "gruneisen_parameter": 0.6, "slope_cm-1_per_GPa": 2.8, "kinetic_energy_and_motion": "Se 51%, Cu 44%; stretches Cu–Se"}, {"frequency_cm-1": 164, "symmetry": "B1u", "allowed_in": "infrared", "gruneisen_parameter": 0.6, "slope_cm-1_per_GPa": 2.6, "kinetic_energy_and_motion": "Se 46%, Cu 31%, La 22%; stretches Cu–Se"}, {"frequency_cm-1": 167, "symmetry": "B2u", "allowed_in": "infrared", "gruneisen_parameter": 0.6, "slope_cm-1_per_GPa": 2.6, "kinetic_energy_and_motion": "Se 41%, Cu 33%, La 23%; stretches Cu–Se"}, {"frequency_cm-1": 182, "symmetry": "B2u", "allowed_in": "infrared", "gruneisen_parameter": 0.6, "slope_cm-1_per_GPa": 3.0, "kinetic_energy_and_motion": "Se 48%, La 47%"}], "bulk_modulus_GPa": 37, "percent_change_of_axes_for_1_percent_of_volume": {"a": 0.19, "b": 0.51, "c": 0.3}}, "ground_state": {"method": "r²SCAN+rVV10", "program": "dft", "energy_above_hull_meV_per_atom": 27, "magnetic_order": "none"}, "notes_on_the_results": {"notes": ["Its harmonic spectrum, by frozen waves, has a mode of 23i cm⁻¹ at the zone-boundary point q = (1, 0, 0) ≡ (0, 1, 0), so the crystal may distort at 0 K, and all of this is for the undistorted structure."]}, "run_times": {"this_property": ["r²SCAN+rVV10 relaxation in a fixed cell, 6 runs (12 atoms, 108 k-points): from 13 s (1 step) to 25 s (4 steps) on 16 vCPUs (AMD EPYC), summing to 1.8 min.", "r²SCAN+rVV10 finite-difference Γ-point phonons with their ground state, 4 runs (12 atoms): from 3.0 min (80 k-points) to 8.6 min (288 k-points) on 16 vCPUs, summing to 25 min.", "Together these used 7.0 vCPU-hours."]}}